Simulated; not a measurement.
{"material": "In(101) on HfSi(111) (FeB structure)", "family": "metal films on silicides and a germanide", "design": {"metal": "In(101)", "substrate": "HfSi(111)"}, "interface": "In(101) on HfSi(111) (FeB structure)", "metal_structure": "body-centred tetragonal", "model": "A clean film on a clean face, at 0 K. It is strained to a common cell with at least six of its atoms to a layer, and never to a smaller one or a multiple of that, even where the two lattices match, so it usually meets the face at many different sites. The work of adhesion is the work to part them, or twice the metal's surface energy if that is less. The contact angle follows from it by the Young–Dupré equation.", "method": "r²SCAN+rVV10 with PAW at 450 eV, in the DFT code. The learned potential PET-MAD searched for the face's reconstruction and the film's placing, and DFT relaxed the lowest that it found, with the ceramic's lower half held and the film's outer layers rigid. There is no dipole correction. Each material's crystal and surface energy, and an insulator's band edges, were calculated once beforehand, and aren't among this design's timed runs.", "check_against_measurements": {"summary": "No measurement of wetting was found for these crystals, so the values are unchecked. On insulating oxides and halides, the same method's changes were 0.73 J/m² off, against 0.84 for predicting none.", "properties": {}}, "caution": "Some of these results are doubtful; see the notes after them.", "work_of_adhesion_J_per_m2": 1.03, "work_to_part_J_per_m2": 1.66, "work_to_part_before_sides_relax_J_per_m2": 2.02, "work_to_part_by_PET_MAD_J_per_m2": 1.37, "contact_angle_degrees": 0, "metal_surface_energy_J_per_m2": 0.52, "ceramic_surface_energy_mean_of_both_faces_J_per_m2": 2.16, "first_layer_above_highest_ceramic_atom_angstrom": 1.54, "first_layer_to_nearest_ceramic_atom": {"In–Si": {"least_angstrom": 2.63, "mean_angstrom": 2.95}, "In–Hf": {"least_angstrom": 2.94, "mean_angstrom": 3.08}}, "in_the_top_angstrom_of_a_cell_of_the_bare_face": "2 Si and 1 Hf", "area_angstrom2": 96.5, "film_principal_strains": [0.0264, -0.0105], "angle_as_laid_between_film_shortest_in_plane_bond_and_face_shortest_repeat_degrees": 0.0, "k_mesh": [4, 2, 1], "crystals": ["HfSi is indexed in Pnma, with a = 6.851 Å, b = 3.763 Å, c = 5.215 Å, as DFT relaxed it. It started from the Crystallography Open Database's entry 1538648, which PET-MAD relaxed first."], "structure_relaxed_by_PET_MAD": {"cell_angstrom": [[-1.812, 6.171, 0.0], [-13.822, -6.171, 0.0], [0.0, 0.0, 28.682]], "elements": ["Si", "Si", "Hf", "Hf", "Si", "Si", "Hf", "Hf", "Hf", "Hf", "Si", "Si", "Hf", "Hf", "Si", "Si", "Si", "Si", "Hf", "Hf", "Si", "Si", "Hf", "Hf", "Hf", "Hf", "Si", "Si", "Hf", "Hf", "Si", "Si", "Si", "Si", "Hf", "Hf", "Si", "Si", "Hf", "Hf", "Hf", "Hf", "Si", "Si", "Hf", "Hf", "Si", "Si", "In", "In", "In", "In", "In", "In", "In", "In", "In", "In", "In", "In", "In", "In", "In", "In", "In", "In", "In", "In", "In", "In", "In", "In", "In", "In", "In", "In", "In", "In", "In", "In", "In", "In", "In", "In", "In", "In", "In", "In"], "positions_angstrom": [[-1.683, -0.464, 5.5], [-9.5, -0.464, 5.5], [-4.212, 0.036, 6.208], [-12.029, 0.036, 6.208], [-6.383, 1.53, 6.098], [-12.388, -4.64, 6.098], [-4.267, 3.354, 6.578], [-10.272, -2.816, 6.578], [-1.214, 1.906, 6.808], [-9.03, 1.906, 6.808], [-6.916, 3.763, 6.83], [-12.922, -2.407, 6.83], [-7.303, -0.835, 7.178], [-15.12, -0.835, 7.178], [-2.038, -0.524, 7.841], [-9.855, -0.524, 7.841], [-3.417, 1.453, 8.232], [-11.234, 1.453, 8.232], [-6.026, 1.746, 8.848], [-12.031, -4.425, 8.848], [-8.243, 3.278, 8.978], [-14.248, -2.893, 8.978], [-4.224, -1.077, 9.264], [-12.041, -1.077, 9.264], [-3.008, 3.752, 9.558], [-9.016, -2.424, 9.567], [-6.82, -0.66, 9.851], [-14.641, -0.655, 9.83], [-1.201, 0.905, 9.981], [-9.015, 0.898, 9.975], [-3.822, 1.225, 10.584], [-11.627, 1.205, 10.586], [-5.209, 3.174, 10.982], [-11.217, -3.01, 10.988], [-7.783, 3.494, 11.679], [-13.793, -2.674, 11.623], [-2.16, 5.081, 11.845], [-8.173, -1.113, 11.878], [-6.008, 0.675, 12.072], [-13.817, 0.661, 12.042], [-2.984, -0.668, 12.288], [-10.805, -0.704, 12.327], [-0.815, 1.125, 12.741], [-8.63, 1.111, 12.7], [-2.967, 2.679, 12.622], [-9.002, -3.542, 12.64], [-5.527, 3.008, 13.333], [-11.584, -3.214, 13.351], [-20.739, -1.23, 14.409], [-17.042, 2.846, 15.239], [-19.741, 1.37, 15.096], [-17.193, -1.039, 14.879], [-14.67, 1.121, 15.084], [-11.61, 4.4, 15.114], [-15.032, 4.856, 14.36], [-11.261, 0.884, 14.991], [-22.779, -3.097, 15.014], [-22.962, 0.567, 15.146], [-18.048, 1.717, 17.916], [-15.608, 4.386, 17.571], [-17.136, -1.353, 17.839], [-14.731, 1.192, 17.986], [-12.541, 3.715, 17.819], [-9.982, 5.922, 17.862], [-11.432, 0.722, 17.898], [-8.954, 2.901, 17.949], [-20.362, -0.981, 17.627], [-21.308, 2.15, 17.648], [-19.905, 1.243, 20.483], [-17.503, 3.712, 20.483], [-18.999, -1.842, 20.483], [-16.597, 0.626, 20.483], [-14.195, 3.095, 20.483], [-11.793, 5.563, 20.483], [-13.289, 0.009, 20.483], [-10.887, 2.478, 20.483], [-22.307, -1.225, 20.483], [-23.213, 1.86, 20.483], [-18.315, 0.069, 23.182], [-15.913, 2.538, 23.182], [-19.221, 3.155, 23.182], [-15.008, -0.548, 23.182], [-12.605, 1.92, 23.182], [-10.203, 4.389, 23.182], [-13.511, 5.006, 23.182], [-9.298, 1.303, 23.182], [-20.717, -2.399, 23.182], [-21.623, 0.686, 23.182]]}, "structure_relaxed_by_DFT": {"cell_angstrom": [[-1.812, 6.171, 0.0], [-13.822, -6.171, 0.0], [0.0, 0.0, 28.682]], "elements": ["Si", "Si", "Hf", "Hf", "Si", "Si", "Hf", "Hf", "Hf", "Hf", "Si", "Si", "Hf", "Hf", "Si", "Si", "Si", "Si", "Hf", "Hf", "Si", "Si", "Hf", "Hf", "Hf", "Hf", "Si", "Si", "Hf", "Hf", "Si", "Si", "Si", "Si", "Hf", "Hf", "Si", "Si", "Hf", "Hf", "Hf", "Hf", "Si", "Si", "Hf", "Hf", "Si", "Si", "In", "In", "In", "In", "In", "In", "In", "In", "In", "In", "In", "In", "In", "In", "In", "In", "In", "In", "In", "In", "In", "In", "In", "In", "In", "In", "In", "In", "In", "In", "In", "In", "In", "In", "In", "In", "In", "In", "In", "In"], "positions_angstrom": [[-1.683, -0.464, 5.5], [-9.5, -0.464, 5.5], [-4.212, 0.036, 6.208], [-12.029, 0.036, 6.208], [-6.383, 1.53, 6.098], [-12.388, -4.64, 6.098], [-4.267, 3.354, 6.578], [-10.272, -2.816, 6.578], [-1.214, 1.906, 6.808], [-9.03, 1.906, 6.808], [-6.916, 3.763, 6.83], [-12.922, -2.407, 6.83], [-7.303, -0.835, 7.178], [-15.12, -0.835, 7.178], [-2.038, -0.524, 7.841], [-9.855, -0.524, 7.841], [-3.417, 1.453, 8.232], [-11.234, 1.453, 8.232], [-6.026, 1.746, 8.848], [-12.031, -4.425, 8.848], [-8.243, 3.278, 8.978], [-14.248, -2.893, 8.978], [-4.224, -1.077, 9.264], [-12.041, -1.077, 9.264], [-3.006, 3.747, 9.551], [-9.015, -2.426, 9.561], [-6.825, -0.654, 9.839], [-14.638, -0.654, 9.83], [-1.199, 0.897, 9.963], [-9.019, 0.899, 9.966], [-3.82, 1.217, 10.584], [-11.633, 1.196, 10.59], [-5.215, 3.18, 10.985], [-11.225, -3.006, 10.998], [-7.805, 3.488, 11.652], [-13.811, -2.694, 11.62], [-2.164, 5.068, 11.852], [-8.177, -1.11, 11.882], [-6.023, 0.69, 12.045], [-13.828, 0.662, 12.049], [-2.994, -0.679, 12.289], [-10.812, -0.711, 12.338], [-0.831, 1.101, 12.734], [-8.639, 1.102, 12.712], [-2.982, 2.66, 12.624], [-9.004, -3.547, 12.63], [-5.555, 2.994, 13.335], [-11.587, -3.23, 13.377], [-20.845, -1.225, 14.303], [-17.07, 2.894, 15.266], [-19.718, 1.303, 15.081], [-17.322, -1.101, 14.893], [-14.78, 1.077, 15.058], [-11.607, 4.461, 15.095], [-15.059, 4.832, 14.329], [-11.375, 0.895, 14.957], [-22.827, -3.093, 15.033], [-22.952, 0.656, 15.171], [-18.017, 1.773, 17.887], [-15.598, 4.469, 17.551], [-17.134, -1.296, 17.845], [-14.707, 1.271, 17.953], [-12.529, 3.681, 17.766], [-9.951, 5.929, 17.855], [-11.383, 0.684, 17.854], [-8.995, 2.907, 17.938], [-20.392, -1.031, 17.519], [-21.27, 2.166, 17.63], [-19.895, 1.236, 20.433], [-17.493, 3.704, 20.433], [-18.99, -1.849, 20.433], [-16.588, 0.619, 20.433], [-14.185, 3.087, 20.433], [-11.783, 5.556, 20.433], [-13.28, 0.002, 20.433], [-10.878, 2.47, 20.433], [-22.297, -1.232, 20.433], [-23.203, 1.853, 20.433], [-18.306, 0.062, 23.132], [-15.904, 2.53, 23.132], [-19.212, 3.147, 23.132], [-14.998, -0.555, 23.132], [-12.596, 1.913, 23.132], [-10.194, 4.381, 23.132], [-13.502, 4.998, 23.132], [-9.288, 1.296, 23.132], [-20.708, -2.406, 23.132], [-21.614, 0.679, 23.132]]}, "work_of_adhesion_is_capped": "The calculated work to part is larger than the metal's own work of cohesion, so the work of adhesion is the latter. The work to part is the interface's, and a margin of under about 0.1 J/m² doesn't settle which would break first.", "notes_on_the_results": {"warnings": ["The first layer's atoms have moved sideways against one another by 0.9 Å in rms, so that layer has turned or rearranged under the rest of the film, and the results are for that structure. In PET-MAD this placing takes 1.37 J/m² to part, against a median of 1.34 for all 16."]}, "run_times": ["search of a film's placings with PET-MAD (88 atoms): 83 s on 16 vCPUs (Intel Xeon).", "r²SCAN+rVV10 relaxation of a slab, 5 runs (40 to 88 atoms): 36 to 420 s each on 16 vCPUs (AMD EPYC)."]}